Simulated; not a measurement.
{"formula": "Cd3In", "space_group": "Pm-3m", "property": "Bader charges", "method": {"name": "r²SCAN, with Bader's analysis of the density", "program": "our DFT code", "known_error": "In our tests on over 100 crystals, our DFT code's and VASP's mean charges of an element differed by 0.01 e in the median, and by about 0.3 e at most, in perchlorates, where our DFT code's match a calculation with all the electrons."}, "notes": ["A Bader charge is not an oxidation state: in a salt it's usually smaller, and in an alloy it also counts how the atoms share the space.", "Our own script averages the atoms' charges, and gives any maximum of the density on a bond between two like atoms of a non-metal or metalloid to those atoms.", "Electrons between the atoms, as in an electride, count as an atom's unless the density has a maximum there."], "values": {"mean_charges_e": {"Cd": 0.0, "In": 0.0}, "mean_basin_volumes_Å3": {"Cd": 22.3, "In": 24.1}}, "structure": {"cell": {"a": 4.497}, "sites": [["Cd", "3c", 0, 0.5, 0.5], ["In", "1a", 0, 0, 0]], "relaxed_in": "r²SCAN", "starting_structure": "a calculated one from the Materials Project"}, "ground_state": {"method": "r²SCAN", "program": "our DFT code", "energy_above_hull_meV_per_atom": 27, "magnetic_order": "none"}, "run_times": {"this_property": ["Our DFT code, r²SCAN single point with Bader charges (4 atoms, 2,916 k-points): 10 s on 4 vCPUs (AMD EPYC)."]}}